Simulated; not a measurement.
{"formula": "Ba3As14", "space_group": "P2_1/c", "property": "point defect", "of": {"defect": "Te on As's site", "site": ["As", "4e", 0.3899, 0.5595, 0.8238]}, "method": {"name": "HSE06 supercell at one k-point, with the atoms held where r²SCAN+rVV10 left them after a search in PBEsol, and corrected for its size", "program": "VASP 6.6.1, with our DFT code for the band gap and the permittivities, and pydefect 0.10.1 for the correction"}, "notes": ["Only the nearest neighbours are listed, so longer bonds may be left out.", "The remaining notes are on the crystal's structure and ground state.", "The gap in r²SCAN+rVV10 is typically 20 to 30% too narrow, by our tests."], "caution": "Some of these results are doubtful; see the notes after them.", "structure": {"cell": {"a": 6.866, "b": 13.671, "c": 12.18, "beta": 124.09}, "sites": [["Ba", "2a", 0, 0, 0], ["Ba", "4e", 0.1816, 0.1565, 0.3742], ["As", "4e", 0.0409, 0.1437, 0.639], ["As", "4e", 0.2587, 0.2213, 0.1322], ["As", "4e", 0.2932, 0.5031, 0.1855], ["As", "4e", 0.3155, 0.079, 0.8724], ["As", "4e", 0.3438, 0.7183, 0.7202], ["As", "4e", 0.3539, 0.686, 0.5265], ["As", "4e", 0.3899, 0.5595, 0.8238]], "relaxed_in": "r²SCAN+rVV10", "starting_structure": "a measured one from the Crystallography Open Database"}, "values": {"host_band_gap_eV": 1.76, "stable_charges": [1, 0, -1], "transition_levels": [{"charges": "+1/0", "above_valence_band_eV": 1.25, "below_conduction_band_eV": 0.51}, {"charges": "0/-1", "above_valence_band_eV": 1.42, "below_conduction_band_eV": 0.33}]}, "ground_state": {"method": "r²SCAN+rVV10", "program": "our DFT code", "energy_above_hull_meV_per_atom": 0, "magnetic_order": "none"}, "notes_on_the_results": {"notes": ["Charges from +1 to −1 were calculated, in a supercell of 68 atoms whose images lie 12.2 Å apart. There, at one mean-value k-point, away from Γ, VASP relaxed 14 defect structures with PBEsol, and then, with r²SCAN+rVV10, the best at each charge that the defect held. A relaxation stops, often at its first step in the second functional, once it is predicted to gain under 4 meV more in the first or 8 meV in the second, and that gain is counted. One that runs out of steps may have up to 50 meV left. The size correction (after Kumagai and Oba) uses a static permittivity of 13.7 to 18.0 by axis. Of three sites it is on the one that is lowest at a charge of +1, by 0.38 and 0.41 eV in PBEsol. Its other charges were started only there, and on another site its levels may differ. Of the seven sites that As has, only three were calculated.", "VASP then ran HSE06 on four of the defect's structures and on the perfect cell, with the atoms held. Those are the states that were stable in r²SCAN or might become so, and the hybrid hasn't tested any other charge. The valence-band top is the perfect cell's highest level, moved by r²SCAN's step from its k-point to the true top, and the gap of 1.8 eV is HSE06's by our DFT code.", "As the Fermi level rises through the gap, the defect's charge goes from +1 to 0, then −1. (+1/0) lies 1.25 eV above the valence-band top and 0.51 eV below the conduction-band bottom. (0/−1) lies 1.42 eV above the valence-band top and 0.33 eV below the conduction-band bottom.", "Counting from the valence-band top, the study from r²SCAN+rVV10's energies, in the same gap, has (+1/0) at 1.12 eV; (0/−1) at 1.30 eV.", "At a charge of +1, it has 2 As at 2.60 to 2.71 Å, where As had 2 As at 2.40 to 2.44 Å. At a charge of 0, with one unpaired electron and 62% of the atoms' spin on one As and one Te, it has 2 As at 2.62 to 3.04 Å, where As had 2 As at 2.40 to 2.44 Å, and lies 0.3 Å off the site. At a charge of −1, it has 3 As at 2.79 to 3.30 Å and 1 Ba at 3.39 Å, where As had 3 As at 2.40 to 3.43 Å and 1 Ba at 3.48 Å, and lies 0.5 Å off the site, and one As atom has moved 0.8 Å away from the defect's site.", "The charge 0 is stable by only 0.08 eV, which is within this method's error, so it may not be stable at all."], "on_the_method": {"known_error": "Twenty donors' levels were 0.13 eV from measured ones on average, but the eight deeper than 0.1 eV were 0.3 off and the worst 1.2."}}, "run_times": {"this_property": ["Our DFT code, r²SCAN single point (34 atoms, 12 k-points): 34 s on 4 vCPUs (AMD EPYC).", "Our DFT code, r²SCAN single point (34 atoms, 54 k-points): 30 s on 16 vCPUs (AMD EPYC).", "Our DFT code, r²SCAN single point with band energies, 3 runs (34 atoms, 12 k-points): from 56 s (bands at 49 k-points) to 66 s (bands at 55 k-points) on 16 vCPUs (AMD EPYC), summing to 3.1 min.", "Our DFT code, HSE06 single point with band energies (34 atoms, 6 k-points, bands at 6 k-points): 6.6 min on 32 vCPUs (AMD EPYC).", "Our DFT code, r²SCAN single point with band energies (34 atoms, 24 k-points, bands at 4 k-points): 23 s on 16 vCPUs (AMD EPYC).", "Our DFT code, r²SCAN DFPT Γ-point phonons, permittivity and Born charges with their ground state (34 atoms, 36 k-points, 60-point k-mesh for the density and further k-points of its own for the field's response): 13 min on 16 vCPUs (AMD EPYC).", "pydefect, finite-size charge corrections, 28 runs: 2 to 5 s each on 4 vCPUs, summing to 71 s.", "Its runs, timed or not, include those on the perfect crystal, and the semilocal search for the defect's structures."]}}